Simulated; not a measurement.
{"formula": "DyAs", "space_group": "Fm-3m", "property": "Seebeck coefficient against doping and temperature", "of": {"carriers": "electrons"}, "method": {"name": "Boltzmann equation at a constant relaxation time, on r²SCAN's bands with spin–orbit coupling", "program": "VASP 6.6.1 and BoltzTraP2 26.3.1", "known_error": "In our tests on six undoped semimetals at 300 K, it had the wrong sign in four, and missed the measured coefficients by 9 to 177 μV/K. In later tests with our DFT code on ScAs and WSi₂, whose bands overlap by over 1 eV, it had the right signs, and missed their small coefficients by up to 7 μV/K. Our only test on a doped crystal whose bands overlap by over 0.1 eV in r²SCAN was Cu₃SbSe₄, which is really a semiconductor, and there it missed measured coefficients by up to 340 μV/K."}, "notes": ["The bands are VASP's, with its own PAW files, since our DFT code can't give spin–orbit coupling with the PAW files that we made to hold 4f in the core. So their gap without the coupling can differ from the ground state's.", "Each mass is that of one parabolic band with as many electrons and the same conductivity or Seebeck coefficient. Those are of the electrons alone, and count the undoped crystal's own among them.", "While one sign of carrier conducts, the coefficient depends on how the relaxation time changes with energy, and not on its length. The second set of values has scattering in proportion to the density of states, which in doped crystals missed measurements by more, nearly always falling short, and sometimes had the wrong sign. Among undoped semimetals it had the measured sign in CoSi, NbP, NbAs, TaAs and ScAs, but on r²SCAN's bands not in Fe₂VAl.", "Doping only moves the Fermi level in the static crystal's bands, which is crude at 10²¹ per cm³. Phonon drag and polarons are left out, and whether the crystal can be so doped or so heated isn't calculated.", "The remaining notes are on the crystal's structure and ground state.", "Dy is calculated as trivalent, with its 4f electrons held in the core, so their moment and levels are left out. Its PAW file is pslibrary's, regenerated with an added f projector that was set by agreement with VASP."], "caution": "Some of these results are doubtful; see the notes after them.", "structure": {"cell": {"a": 5.803}, "sites": [["Dy", "4a", 0, 0, 0], ["As", "4b", 0.5, 0.5, 0.5]], "relaxed_in": "r²SCAN", "starting_structure": "a measured one from the Crystallography Open Database"}, "values": {"net_doping_per_cm3": [1e+18, 1e+19, 1e+20, 1e+21], "seebeck_coefficient_microvolt_per_K": {"300 K": [-7, -7, -9, -12], "600 K": [-14, -14, -16, -24], "900 K": [-19, -19, -22, -36]}, "seebeck_coefficient_with_scattering_by_density_of_states_microvolt_per_K": {"300 K": [-6, -6, -7, -5], "600 K": [-11, -11, -12, -10], "900 K": [-14, -14, -15, -15]}, "conductivity_over_relaxation_time_1e18_per_ohm_m_s": {"300 K": [79, 79, 82, 120], "600 K": [81, 81, 83, 120], "900 K": [84, 84, 86, 120]}, "undoped_seebeck_coefficient_microvolt_per_K": {"300 K": -7, "600 K": -14, "900 K": -19}, "undoped_seebeck_coefficient_with_scattering_by_density_of_states_microvolt_per_K": {"300 K": -6, "600 K": -11, "900 K": -14}, "undoped_conductivity_over_relaxation_time_1e18_per_ohm_m_s": {"300 K": 79, "600 K": 81, "900 K": 84}, "undoped_carriers_of_each_sign_per_cm3": {"300 K": 3.2e+20, "600 K": 3.4e+20, "900 K": 3.7e+20}, "fermi_level_above_the_conduction_band_bottom_eV": {"300 K": [0.34, 0.34, 0.37, 0.63], "600 K": [0.34, 0.34, 0.37, 0.62], "900 K": [0.34, 0.34, 0.37, 0.62]}, "conductivity_mass_in_electron_masses": {"300 K": [0.19, 0.2, 0.2, 0.27], "600 K": [0.2, 0.2, 0.21, 0.27], "900 K": [0.21, 0.21, 0.22, 0.27]}, "seebeck_mass_in_electron_masses": {"300 K": [0.47, 0.47, 0.49, 0.59], "600 K": [0.49, 0.49, 0.5, 0.6], "900 K": [0.5, 0.5, 0.51, 0.61]}, "highest_power_factor_over_relaxation_time_1e10_W_per_m_K2_s": {"300 K": 1.8, "600 K": 7.2, "900 K": 16}, "doping_at_that_power_factor_per_cm3": {"300 K": 1e+21, "600 K": 1e+21, "900 K": 1e+21}, "seebeck_coefficient_at_that_power_factor_microvolt_per_K": {"300 K": -12, "600 K": -24, "900 K": -36}, "overlap_of_these_bands_eV": 0.85}, "ground_state": {"method": "r²SCAN", "program": "our DFT code", "energy_above_hull_meV_per_atom": 0, "magnetic_order_without_4f_moments": "none"}, "notes_on_the_results": {"notes": ["The undoped crystal's own electrons and holes change the coefficient by 10 μV/K or more up to 10²⁰ per cm³ at 300 K, up to 10²¹ at 600 K and up to 10²¹ at 900 K, and the second set's often at heavier doping and lower temperature too. Those values hang on the overlap, and on giving electrons and holes the same relaxation time. r²SCAN can close a real gap. In our DFT code and without spin–orbit coupling, HSE06 gives these bands no gap.", "The bands have an overlap of 0.85 eV, against an overlap of 0.70 eV without spin–orbit coupling. A narrow gap or an overlap can change much with the method, and these results with it. The 4f electrons of Dy are held in the core. That leaves out their moments, which would scatter the carriers, and their levels, which may lie in the gap and trap them.", "Within 0.3 eV of their bottom, the conduction bands have minima at X (3 valleys). Valleys with a barrier of under 15 meV between them count as one.", "BoltzTraP2 interpolated the bands from 530 k-points that symmetry leaves distinct, and misses further points in and around the overlap by about 1 meV.", "If the real crystal has a gap, even HSE06 may leave it too narrow or closed, since the structure was relaxed without one, which can move the bonds that set it.", "The undoped values hang on the overlap, and the coefficient above all on the assumption that electrons and holes have the same relaxation time.", "The highest power factor is sought among the dopings of 10¹⁷ to 10²¹ per cm³ that give the coefficient the carriers' own sign, and leave the Fermi level within 0.5 eV of the overlap. At 300, 600 and 900 K it is still rising at one of those limits. At 300, 600 and 900 K its coefficient is under 100 μV/K in size, so the carriers' own conduction of heat would leave a poor thermoelectric."]}, "run_times": {"this_property": ["VASP, r²SCAN single point, 2 runs (2 atoms): 11 s (5×5×5 k-mesh, light settings) and 41 s (13×13×13 k-mesh) on 4 vCPUs.", "VASP, r²SCAN single point with band energies (2 atoms, 1,024 k-points, bands at 96 k-points): 56 s on 4 vCPUs (AMD EPYC).", "VASP, r²SCAN+SOC single point with band energies, 4 runs (2 atoms, 1,024 k-points): from 3.8 min (bands at 35 k-points) to 9.9 min (bands at 243 k-points) on 4 vCPUs (AMD EPYC), summing to 27 min.", "BoltzTraP2, band interpolation and Boltzmann transport (2 atoms, 6 bands, 530 irreducible k-points): 33 s on 4 vCPUs (AMD EPYC).", "BoltzTraP2, band interpolation and search for valleys (2 atoms, 6 bands, 530 irreducible k-points): 36 s on 4 vCPUs (AMD EPYC).", "Together these used 2.0 vCPU-hours."]}}